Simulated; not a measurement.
{"formula": "Rb2UPuO6", "space_group": "Fm-3m", "property": "effective masses", "method": {"name": "r²SCAN without spin–orbit coupling or phonons, as the bare bands' conductivity masses, averaged over each edge's carriers at 300 K", "program": "The DFT code and BoltzTraP2 26.3.1"}, "notes": ["The distance to the next band is the least at one k-point, among the states within 0.1 eV of the edge.", "The masses are averaged over magnetic domains.", "A density-of-states mass is that of one band with both spins which would hold as many carriers.", "The moments are held in their order, which a real crystal may have lost at 300 K. Another order, even of nearly the same energy, can halve or double a heavy mass.", "In reality an actinide's 5f bands are much changed by spin–orbit coupling and by correlation, which are left out, so the figures for any edge that is made of them are only a rough guide.", "The remaining notes are on the crystal's structure and ground state.", "A partly filled 5f shell has several states in r²SCAN, and a calculation can end in one that is up to 0.1 eV per atom above the lowest, with another gap and another ranking of the magnetic orders.", "r²SCAN puts the filled 5f levels of plutonium too high and the empty ones too low, so the real gap may be much wider than r²SCAN's, as it was by 1.5 to 2 eV in our tests of three dioxides.", "With spin–orbit coupling a gap in r²SCAN is usually too narrow, so it needn't be nearer the real one than the gap without.", "r²SCAN can choose the wrong magnetic order, or give one to a crystal that really has none."], "caution": "Some of these results are doubtful; see the notes after them.", "structure": {"cell": {"a": 8.669}, "sites": [["Rb", "8c", 0.25, 0.25, 0.25], ["U", "4a", 0, 0, 0], ["Pu", "4b", 0.5, 0.5, 0.5], ["O", "24e", 0.2416, 0, 0]], "relaxed_in": "r²SCAN", "starting_structure": "a calculated one from the Alexandria database"}, "values": {"electron_mass_mₑ": 11, "electron_density_of_states_mass_mₑ": 4.2, "effective_density_of_conduction_states_at_300_K_per_cm3": 2.2e+20, "conduction_bottom_at": "Γ", "distance_to_the_next_conduction_band_of_its_spin_eV": 0.02, "distance_to_the_conduction_bottom_of_the_other_spin_eV": 0.1, "hole_mass_mₑ": 5.0, "hole_density_of_states_mass_mₑ": 5.3, "effective_density_of_valence_states_at_300_K_per_cm3": 3.1e+20, "valence_top_at": "X", "distance_to_the_next_valence_band_of_its_spin_eV": 0.11, "distance_to_the_valence_top_of_the_other_spin_eV": 1.21}, "ground_state": {"method": "r²SCAN", "program": "dft", "energy_above_hull_meV_per_atom": 50, "magnetic_order": "ferromagnetic"}, "notes_on_the_results": {"notes": ["HSE06 puts the valence top at L, so the holes' masses may differ from these.", "The gap of these bands, 1.00 eV, is well under HSE06's, 2.85, so their edges may be other states than the real ones, or have other shapes.", "The remaining notes are on the crystal's structure and ground state.", "The ground state's moments on plutonium are the spins alone, without the orbital moments that spin–orbit coupling brings. The real moments on plutonium, and their order, may be quite different, or they may vanish.", "A distortion to a lower symmetry strains the crystal by up to 0.5% and shifts atoms by up to 0.01 Å, which is averaged out in the structure that is given."], "on_the_method": {"known_error": "We have no test on magnets or on bands as narrow as its electrons' and holes', whose masses depend strongly on the functional, and whose real carriers often hop as small polarons."}}, "run_times": {"this_property": ["r²SCAN single point with band energies, 4 runs (10 atoms, 6×6×6 k-mesh, spin-polarised): from 28 s (bands at 320 k-points) to 92 s (bands at 296 k-points) on 16 vCPUs, summing to 3.8 min.", "BoltzTraP2, band interpolation and Boltzmann transport (10 atoms, 8 bands, 344 irreducible k-points): 7 s on 4 vCPUs (AMD EPYC).", "Together these used 60 vCPU-minutes."]}}